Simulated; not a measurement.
{"formula": "CsCr3S5", "space_group": "C2/m", "property": "relaxed structure and formation energy", "method": {"name": "r²SCAN", "program": "dft", "known_error": "On compounds other than oxides and halides in our tests, it missed measured formation enthalpies by 0.06 eV per atom and volumes by 1.6% on average. Its competing phases and elements may have used any of our builds. Put on one zero, their energies agreed within 0.13 meV per atom in nine of ten, but about one magnetic run in fifty ended in another state."}, "notes": ["A learned potential took the relaxation's first steps, and DFT finished it. No distortion of lower symmetry was looked for, except any that an order of spins or orbitals brings, so the crystal may be unstable against one.", "The hull is built from a list of measured and predicted phases of these elements, in the same method. Most of those were relaxed by a learned potential and then loosely by DFT, which in a few left the potential's cell as it was.", "In our tests the cohesive energies of 22 transition metals missed by 0.4 eV per atom on average, and a compound carries its elements' errors in proportion.", "A label such as Cr1 counts that element's sites, in the structure's order.", "The formation energy is relative to bcc Cs, antiferromagnetic bcc Cr and orthorhombic S₈.", "Our list of phases has no other structure of this formula, so none was compared.", "r²SCAN can choose the wrong magnetic order, or give one to a crystal that really has none."], "caution": "Some of these results are doubtful; see the notes after them.", "values": {"formation_energy_eV_per_atom": -1.176, "energy_above_hull_meV_per_atom": 0, "cohesive_energy_eV_per_atom": 4.06, "band_gap_eV": 1.24, "gap_is_direct": false, "least_direct_gap_eV": 1.43, "density_g_per_cm3": 4.09, "volume_Å3_per_atom": 20.25, "magnetic_order": "ferrimagnetic", "kind_of_order_is_decided_in_this_method": true, "net_moment_μB_per_formula_unit": 3.0, "dimensions_of_bonding": 3, "is_polar": false, "nearest_neighbours_Å": {"Cr–S": 2.35, "Cs–S": 3.4}, "neighbours": {"Cs": "8 S at 3.40 to 3.76 Å and 2 Cs at 3.56 Å", "Cr1 and Cr2": "6 S at 2.41 to 2.46 Å [CrS₆ octahedron, angles 85 to 95°]", "Cr3 and Cr4": "6 S at 2.35 to 2.53 Å and 1 Cr at 2.90 Å [CrS₆ octahedron, angles 85 to 97°]", "S1": "5 Cr (1 at 2.46, 2 at 2.51 and 2 at 2.53 Å)", "S2": "3 Cr (2 at 2.39 and 1 at 2.46 Å) and 3 Cs (2 at 3.56 and 1 at 3.76 Å)", "S3": "3 Cr (1 at 2.35 and 2 at 2.38 Å) and 2 Cs at 3.40 Å", "S4": "3 Cr (1 at 2.37 and 2 at 2.41 Å) and 2 Cs at 3.40 Å", "S5": "4 Cr (2 at 2.41, 1 at 2.42 and 1 at 2.47 Å) and 1 Cs at 3.51 Å"}, "lowest_mixture_of_other_formulas": [{"formula": "CsCr5S8", "space_group": "C2/m", "share_of_atoms": 0.864, "formation_energy_eV_per_atom": -1.154, "structure_is_from": "the Materials Project"}, {"formula": "Cs4Cr2S5", "space_group": "P-1", "share_of_atoms": 0.136, "formation_energy_eV_per_atom": -1.224, "structure_is_by_analogy": true}], "energy_above_that_mixture_meV_per_atom": -12}, "structure": {"cell": {"a": 19.909, "b": 3.558, "c": 12.259, "beta": 122.92}, "sites": [["Cs", "4i", 0.2465, 0, 0.3405], ["Cr", "2a", 0, 0, 0], ["Cr", "2c", 0, 0, 0.5], ["Cr", "4i", 0.336, 0, 0.1098], ["Cr", "4i", 0.4902, 0, 0.7369], ["S", "4i", 0.0783, 0, 0.8988], ["S", "4i", 0.0841, 0, 0.4098], ["S", "4i", 0.2409, 0, 0.8841], ["S", "4i", 0.4241, 0, 0.8496], ["S", "4i", 0.4256, 0, 0.349]], "relaxed_in": "r²SCAN", "before_relaxation": {"source": "a calculated one from the Open Quantum Materials Database", "space_group": "C2/m", "cell": {"a": 19.867, "b": 3.564, "c": 12.25, "beta": 122.63}, "sites": [["Cs", "4i", 0.2459, 0, 0.3371], ["Cr", "2a", 0, 0, 0], ["Cr", "2c", 0, 0, 0.5], ["Cr", "4i", 0.3361, 0, 0.1096], ["Cr", "4i", 0.4848, 0, 0.7314], ["S", "4i", 0.0763, 0, 0.8949], ["S", "4i", 0.0864, 0, 0.4135], ["S", "4i", 0.2409, 0, 0.8849], ["S", "4i", 0.4238, 0, 0.8518], ["S", "4i", 0.4272, 0, 0.3479]]}}, "notes_on_the_results": {"notes": ["Through their 6 S, Cr1 and Cr2 each share edges with 6 Cr, and corners with 4 Cr (Cr–S–Cr 131°). Through its 6 S, Cr3 shares a face with 1 Cr, edges with 4 Cr, and corners with 6 Cr (Cr–S–Cr 131 to 132°). Through its 6 S, Cr4 shares a face with 1 Cr, edges with 6 Cr, and corners with 2 Cr (Cr–S–Cr 132°). That count leaves out Cs.", "The relaxed crystal is itself among the listed phases, one built by analogy with a form of RbCr₃S₅.", "The band gap runs from the top of the valence bands at a point near k = (0.11, 0.11, 0.44) in the majority spin to the bottom of the conduction bands at Γ in the other. The least direct gap within one spin lies at a point near k = (0.72, 0.17, −0.74). Here k is in the reciprocal axes of the conventional cell.", "Without a U, the gap in r²SCAN of a compound with moments on an open d shell can be several times too narrow."]}, "run_times": {"relaxation_and_ground_state": ["The learned potential PET-OMat, first guess at the structure, which DFT may not use (18 atoms): 15 s on 4 vCPUs (AMD EPYC).", "r²SCAN single point, 2 runs (18 atoms): 19 s (60 k-points, light settings) and 39 s (40 k-points, spin-polarised) on 4 vCPUs (Intel Xeon).", "r²SCAN single point, 41 runs (spin-polarised): from 6 s (18 atoms, 60 k-points, light settings) to 40 s (18 atoms, 160 k-points) on 16 vCPUs, summing to 11 min.", "r²SCAN relaxation, 4 runs (spin-polarised): from 17 s (18 atoms, 40 k-points, 5 steps) to 35 s (18 atoms, 81 k-points, 5 steps) on 16 vCPUs (Intel Xeon), summing to 94 s.", "r²SCAN single point with band energies, 3 runs (18 atoms, 135 k-points, spin-polarised): from 27 s (bands at 30 k-points) to 54 s (bands at 43 k-points) on 16 vCPUs (Intel Xeon), summing to 1.9 min.", "Together these used 4.0 vCPU-hours."]}}